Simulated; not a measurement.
{"formula": "La6BiAs2Te3", "space_group": "C2/m", "property": "plasma frequency and Fermi velocity", "method": {"name": "r²SCAN+rVV10", "program": "The DFT code and BoltzTraP2 26.3.1", "known_error": "In our tests on 28 metals, its plasma frequencies missed the measured ones by 13% in the median and were mostly too high, most of all in the magnets Fe and FeSn, at 1.7 and 2.6 times the measured."}, "notes": ["BoltzTraP2 interpolated the bands from 3172 irreducible k-points. The sums over the Fermi surface are at 300 K, without spin–orbit coupling. The plasma frequency is Drude's, unscreened. All electrons are taken to have one mean free path λ, which isn't calculated. Correlations that make electrons heavier are left out."], "structure": {"cell": {"a": 19.751, "b": 4.5, "c": 9.099, "beta": 103.85}, "sites": [["La", "4i", 0.1689, 0, 0.1068], ["La", "4i", 0.1731, 0, 0.5696], ["La", "4i", 0.4907, 0, 0.7446], ["Bi", "2a", 0, 0, 0], ["As", "4i", 0.3318, 0, 0.6643], ["Te", "2c", 0, 0, 0.5], ["Te", "4i", 0.3368, 0, 0.1661]], "relaxed_in": "r²SCAN+rVV10", "starting_structure": "a calculated one from the Alexandria database"}, "values": {"plasma_frequency_eV": 2.73, "rms_fermi_velocity_1e5_m_per_s": 4.69, "resistivity_times_mean_free_path_1e-16_ohm_m2": 33.1, "lowest_plasma_frequency_eV": 2.35, "highest_plasma_frequency_eV": 2.94, "resistivity_times_mean_free_path_along_best_axis_1e-16_ohm_m2": 29.0, "resistivity_times_mean_free_path_along_worst_axis_1e-16_ohm_m2": 43.9}, "ground_state": {"method": "r²SCAN+rVV10", "program": "dft", "energy_above_hull_meV_per_atom": 13, "magnetic_order": "none"}, "notes_on_the_results": {"notes": ["The plasma frequency is 2.94 eV along b, 2.86 along a and 2.35 normal to the ab plane, with a root mean square of 2.73. On their own k-mesh, these sums have 0.42 states per eV and atom at the Fermi level.", "The resistivity times λ is 29.0 × 10⁻¹⁶ Ω m² along b, 29.8 along a and 43.9 normal to the ab plane, with a harmonic mean of 33.1."]}, "run_times": {"this_property": ["r²SCAN+rVV10 single point with band energies, 10 runs (12 atoms, 135 k-points): from 18 s (bands at 60 k-points) to 2.1 min (bands at 1,586 k-points) on 16 vCPUs (AMD EPYC), summing to 9.2 min.", "BoltzTraP2, band interpolation and Boltzmann transport, 4 runs (12 atoms, 4 bands): from 3 s (60 irreducible k-points) to 6 s (1,132 irreducible k-points) on 4 vCPUs (Intel Xeon), summing to 15 s.", "BoltzTraP2, band interpolation and Boltzmann transport (12 atoms, 4 bands, 3,172 irreducible k-points): 37 s on 32 vCPUs (AMD EPYC).", "Together these used 2.8 vCPU-hours."]}}